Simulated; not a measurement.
{"formula": "SmBi", "space_group": "Fm-3m", "property": "orbital make-up of the electronic states", "method": {"name": "r²SCAN+rVV10, with Löwdin's projections of the states", "program": "our DFT code", "known_error": "In our tests on 61 crystals, our DFT code and VASP agreed within 0.05 eV on a centre and 1 point on a share nine times in ten, but another choice of orbitals often changes a share by 10 to 60% of itself, and typically moves a centre by 0.1 eV, or by 0.3 for an early metal's d and 0.7 for a metal's p."}, "notes": ["Our DFT code projects the states on free atoms' orbitals, made orthogonal by Löwdin's method, and our own script averages over energy, so counts and shares are approximate.", "A shell's centre is the mean energy of the middle 80% of its filled states, over all its element's atoms, and its marks are the means around their 10% and 90% points. Its count includes its share of the bonds, so a formally empty shell has one too.", "Energies are from the Fermi level, and states are counted down to −17 eV. A shell may have gaps between its marks, so its centre is a mean and needn't be a level. Weight in a distant band can pull a mark far out, and the centre too.", "Densities of states are of both spins, and are converged to about 5%, except beside narrow peaks and in dips. Those at the Fermi level are averaged over about 0.1 eV, so beside a steep edge they take in its tail.", "The rest of the states lies in shells that aren't named, such as most elements' outer s, or in no orbital, as between the atoms. Most metals' empty p shells aren't projected on, so their neighbours' counts and shares take in part of that weight.", "The d shell of Sm is wide enough to take in part of the neighbours' states, so its weight in the filled states and at the Fermi level can be too high.", "These states are calculated without spin–orbit coupling, which would split Bi 6p.", "The remaining notes are on the crystal's structure and ground state.", "Sm is calculated as trivalent, with its 4f electrons held in the core, so their moment and levels are left out. Its PAW file is pslibrary's, regenerated with an added f projector that was set by agreement with VASP.", "The ground state's values with spin–orbit coupling are our DFT code's without it, plus the changes that VASP finds in r²SCAN, since our DFT code can't add it with our PAW files that hold 4f electrons in the core."], "structure": {"cell": {"a": 6.387}, "sites": [["Sm", "4a", 0, 0, 0], ["Bi", "4b", 0.5, 0.5, 0.5]], "relaxed_in": "r²SCAN+rVV10", "starting_structure": "a measured one from the Crystallography Open Database"}, "values": {"filled_shells": {"Sm 5d": {"electrons_per_atom": 2.0, "centre_eV": null, "lower_mark_eV": null, "upper_mark_eV": -1.1}, "Bi 6s": {"electrons_per_atom": 1.6, "centre_eV": -10.68, "lower_mark_eV": -11.0, "upper_mark_eV": -10.4}, "Bi 6p": {"electrons_per_atom": 3.8, "centre_eV": -2.15, "lower_mark_eV": -3.4, "upper_mark_eV": -1.1}}, "states_at_the_fermi_level_per_eV_per_atom": 0.12, "mean_states_per_eV_per_atom_in_ranges_from_the_fermi_level": {"−1.5 to 0 eV": 0.43, "−0.3 to 0 eV": 0.11, "0 to 0.3 eV": 0.14, "0 to 1.5 eV": 0.33}, "shares_at_the_fermi_level_percent": {"Sm 5d": 58, "Bi 6p": 39, "the rest": 3}, "states_at_the_fermi_level_per_eV_per_atom_of_its_element": {"Sm 5d": 0.14, "Bi 6s": 0.0, "Bi 6p": 0.093}}, "ground_state": {"method": "r²SCAN+rVV10", "program": "our DFT code", "energy_above_hull_meV_per_atom": 0, "magnetic_order_without_4f_moments": "none"}, "notes_on_the_results": {"notes": ["Part of Sm 5d lies far down, among the s bands, which pull its lower mark down to −7.5 eV, and can pull its centre too, which comes out at −2.21 eV, so neither is given as a value.", "Within 1.5 eV of the Fermi level the density of states, per eV and atom and averaged over about 0.1 eV, is highest (1.07) at the lower end of that range. Within 1.5 eV of the Fermi level it is lowest (0.11) at −0.20 eV."]}, "run_times": {"this_property": ["Our DFT code, r²SCAN+rVV10 single point with density of states (2 atoms, 10×10×10 k-mesh, 18×18×18 k-mesh for the density of states): 11 s on 4 vCPUs (AMD EPYC)."]}}